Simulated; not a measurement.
{"material": "amorphous Al₀.₈Ta₀.₂O₁.₇ on GaN", "family": "amorphous insulators on GaN and silicon carbide", "design": {"channel": "GaN", "host": "Al", "guest": "Ta", "share": 0.2, "nitrogen": 0}, "what": "one periodic stack of amorphous Al₀.₈Ta₀.₂O₁.₇ and GaN(0001), with two interfaces", "formula": "Al37Ga120Ta9H18N120O87", "method": "Quenched from the melt with the learned potential PET-MAD, and partly relaxed in r²SCAN with the channel's inner planes held. The barriers use this stack's line-up, HSE06 edges for the channel, and dielectric-dependent PBE0 edges for the vibrating glass. The channel is two mirrored halves, whose backs are capped with hydrogen and face each other across a gap.", "check_against_measurements": {"summary": "Barriers for holes were compared with 18 photoemission values from three groups, mostly of simple oxides on GaN. A change of insulator within one group's values was 0.63 eV off, against 1.03 eV for predicting no change, but among the metal oxides alone it was hardly better than predicting no change. Barriers for electrons failed the same check (1.6 eV off, no better than no change), and oxynitrides, the interface's own dipole and the other properties are unchecked.", "properties": {"barrier for holes": {"bar": "missed, with an error in a change of 0.63 eV, where 0.5 was allowed and predicting no change gives 1.03", "least_change_taken_as_resolved": "0.65 eV"}}, "failed": {"barrier for electrons": "an error in a change of 1.63 eV, against a bar of 0.50 and 1.60 for predicting no change"}}, "known_limit": "Against 12 measured cases on GaN and SiC, ten of this method's conduction edges were within about 0.8 eV, as often high as low. MgO's was about 3 eV too low, and that of an oxide of Al and Ti 1.5 eV too high. So a change in the barrier for electrons between insulators was no better than predicting none.", "caveats": ["By our own rule, a cell is partly crystallised if its cations' strongest Bragg peak is over half a perfect crystal's. Glassy ones have 0.15 to 0.4 of it, and some lie between.", "The hybrid's gaps of these glasses can miss those of real films by about 2 eV either way. Silica's is 9.9 eV against a measured 8.9 (Afanas'ev and Stesmans, 2000), and MgO's barriers on GaN are 2.3 eV for holes and 0.1 for electrons, against a measured 1.2 and 2.8 (Supardan and colleagues, 2019)."], "against_photoemission": "This very pair wasn't compared. In the check's Al₂O₃ on GaN, the insulator's conduction edge over the channel's valence edge is 0.13 eV above the median of 3 series of measurements (whose values span 0.8 eV), and the barrier for holes is within 0.1 eV of the median of 2 series of measurements (whose values span 0.8 eV). This design may miss by another amount.", "quench_ps": 14.4, "partly_crystallised": false, "strongest_bragg_peak_of_the_cations": 0.38, "barriers_ev": {"electrons": 3.077, "holes": 0.872}, "r2scan_gap_at_one_k_point_ev": 1.675, "largest_force_left_ev_angstrom": 0.114, "structure_from_learned_potential": {"lattice_angstrom": [[9.567, 5.524, 0.0], [-9.567, 5.524, 0.0], [0.0, 0.0, 46.195]], "sites_fractional": [["Ga", 0.002, 0.4999, 0.6058], ["Ga", 0.1726, 0.8382, 0.606], ["Ga", 0.9997, 0.0048, 0.6075], ["Ga", 0.1767, 0.3358, 0.6042], ["Ga", 0.3355, 0.6662, 0.6051], ["Ga", 0.3275, 0.1649, 0.6087], ["Ga", 0.503, 0.5048, 0.6074], ["Ga", 0.6713, 0.8315, 0.6082], ["Ga", 0.5039, 0.0024, 0.6031], ["Ga", 0.6653, 0.332, 0.6084], ["Ga", 0.8335, 0.6636, 0.6095], ["Ga", 0.8313, 0.1653, 0.6051], ["N", 0.1673, 0.6676, 0.5928], ["N", 0.3362, 0.0044, 0.5925], ["N", 0.1657, 0.1643, 0.5918], ["N", 0.3393, 0.5044, 0.5913], ["N", 0.504, 0.8322, 0.5936], ["N", 0.4974, 0.3331, 0.5955], ["N", 0.6717, 0.6671, 0.5933], ["N", 0.8317, 0.9995, 0.5927], ["N", 0.6703, 0.1723, 0.5916], ["N", 0.8342, 0.4988, 0.5941], ["N", 0.0002, 0.8343, 0.5958], ["N", 0.0041, 0.333, 0.594], ["Ga", 0.1667, 0.6668, 0.5506], ["Ga", 0.3332, 0.0012, 0.5506], ["Ga", 0.1666, 0.1656, 0.5505], ["Ga", 0.3347, 0.5007, 0.55], ["Ga", 0.5013, 0.8327, 0.5509], ["Ga", 0.4993, 0.333, 0.5521], ["Ga", 0.6675, 0.6668, 0.5514], ["Ga", 0.833, 0.9994, 0.5509], ["Ga", 0.6677, 0.1685, 0.5501], ["Ga", 0.8328, 0.5, 0.5515], ["Ga", 0.9991, 0.8332, 0.552], ["Ga", 0.0006, 0.3332, 0.5509], ["N", 0.0, 0.5, 0.5373], ["N", 0.1667, 0.8333, 0.5373], ["N", 0.0, 0.0, 0.5373], ["N", 0.1667, 0.3333, 0.5373], ["N", 0.3333, 0.6667, 0.5373], ["N", 0.3333, 0.1667, 0.5373], ["N", 0.5, 0.5, 0.5373], ["N", 0.6667, 0.8333, 0.5373], ["N", 0.5, 0.0, 0.5373], ["N", 0.6667, 0.3333, 0.5373], ["N", 0.8333, 0.6667, 0.5373], ["N", 0.8333, 0.1667, 0.5373], ["Ga", 0.0, 0.5, 0.4949], ["Ga", 0.1667, 0.8333, 0.4949], ["Ga", 0.0, 0.0, 0.4949], ["Ga", 0.1667, 0.3333, 0.4949], ["Ga", 0.3333, 0.6667, 0.4949], ["Ga", 0.3333, 0.1667, 0.4949], ["Ga", 0.5, 0.5, 0.4949], ["Ga", 0.6667, 0.8333, 0.4949], ["Ga", 0.5, 0.0, 0.4949], ["Ga", 0.6667, 0.3333, 0.4949], ["Ga", 0.8333, 0.6667, 0.4949], ["Ga", 0.8333, 0.1667, 0.4949], ["N", 0.1667, 0.6667, 0.4811], ["N", 0.3333, 1.0, 0.4811], ["N", 0.1667, 0.1667, 0.4811], ["N", 0.3333, 0.5, 0.4811], ["N", 0.5, 0.8333, 0.4811], ["N", 0.5, 0.3333, 0.4811], ["N", 0.6667, 0.6667, 0.4811], ["N", 0.8333, 1.0, 0.4811], ["N", 0.6667, 0.1667, 0.4811], ["N", 0.8333, 0.5, 0.4811], ["N", 0.0, 0.8333, 0.4811], ["N", 1.0, 0.3333, 0.4811], ["Ga", 0.1667, 0.6667, 0.4387], ["Ga", 0.3333, 1.0, 0.4387], ["Ga", 0.1667, 0.1667, 0.4387], ["Ga", 0.3333, 0.5, 0.4387], ["Ga", 0.5, 0.8333, 0.4387], ["Ga", 0.5, 0.3333, 0.4387], ["Ga", 0.6667, 0.6667, 0.4387], ["Ga", 0.8333, 1.0, 0.4387], ["Ga", 0.6667, 0.1667, 0.4387], ["Ga", 0.8333, 0.5, 0.4387], ["Ga", 0.0, 0.8333, 0.4387], ["Ga", 1.0, 0.3333, 0.4387], ["N", 0.0, 0.5, 0.4248], ["N", 0.1667, 0.8333, 0.4248], ["N", 0.0, 0.0, 0.4248], ["N", 0.1667, 0.3333, 0.4248], ["N", 0.3333, 0.6667, 0.4248], ["N", 0.3333, 0.1667, 0.4248], ["N", 0.5, 0.5, 0.4248], ["N", 0.6667, 0.8333, 0.4248], ["N", 0.5, 0.0, 0.4248], ["N", 0.6667, 0.3333, 0.4248], ["N", 0.8333, 0.6667, 0.4248], ["N", 0.8333, 0.1667, 0.4248], ["Ga", 0.0, 0.5, 0.3825], ["Ga", 0.1667, 0.8333, 0.3825], ["Ga", 0.0, 0.0, 0.3825], ["Ga", 0.1667, 0.3333, 0.3825], ["Ga", 0.3333, 0.6667, 0.3825], ["Ga", 0.3333, 0.1667, 0.3825], ["Ga", 0.5, 0.5, 0.3825], ["Ga", 0.6667, 0.8333, 0.3825], ["Ga", 0.5, 0.0, 0.3825], ["Ga", 0.6667, 0.3333, 0.3825], ["Ga", 0.8333, 0.6667, 0.3825], ["Ga", 0.8333, 0.1667, 0.3825], ["N", 0.1667, 0.6667, 0.3686], ["N", 0.3333, 1.0, 0.3686], ["N", 0.1667, 0.1667, 0.3686], ["N", 0.3333, 0.5, 0.3686], ["N", 0.5, 0.8333, 0.3686], ["N", 0.5, 0.3333, 0.3686], ["N", 0.6667, 0.6667, 0.3686], ["N", 0.8333, 1.0, 0.3686], ["N", 0.6667, 0.1667, 0.3686], ["N", 0.8333, 0.5, 0.3686], ["N", 0.0, 0.8333, 0.3686], ["N", 1.0, 0.3333, 0.3686], ["H", 0.3333, 1.0, 0.3465], ["H", 0.1667, 0.1667, 0.3465], ["H", 0.3333, 0.5, 0.3465], ["H", 0.5, 0.8333, 0.3465], ["H", 0.6667, 0.6667, 0.3465], ["H", 0.6667, 0.1667, 0.3465], ["H", 0.8333, 0.5, 0.3465], ["H", 0.0, 0.8333, 0.3465], ["H", 1.0, 0.3333, 0.3465], ["Ga", 0.0015, 0.5058, 0.9993], ["Ga", 0.1725, 0.836, 0.9997], ["Ga", 0.9993, 0.0049, 0.0019], ["Ga", 0.1708, 0.3381, 0.0023], ["Ga", 0.3334, 0.6672, 0.9995], ["Ga", 0.3322, 0.1664, 0.9965], ["Ga", 0.5008, 0.502, 0.9996], ["Ga", 0.6691, 0.8412, 0.0009], ["Ga", 0.5055, 0.0087, 0.9994], ["Ga", 0.6708, 0.3389, 0.0031], ["Ga", 0.836, 0.672, 0.0007], ["Ga", 0.8363, 0.1716, 0.0015], ["N", 0.1688, 0.6687, 0.0138], ["N", 0.3371, 0.0055, 0.0129], ["N", 0.1704, 0.1686, 0.0141], ["N", 0.3375, 0.5048, 0.015], ["N", 0.4988, 0.8374, 0.0127], ["N", 0.4979, 0.3326, 0.0126], ["N", 0.6676, 0.6712, 0.0132], ["N", 0.8351, 0.0054, 0.0158], ["N", 0.6703, 0.1713, 0.0153], ["N", 0.8374, 0.5075, 0.0151], ["N", 0.0047, 0.8385, 0.0131], ["N", 0.0029, 0.3397, 0.0137], ["Ga", 0.1671, 0.6667, 0.056], ["Ga", 0.3342, 0.0015, 0.0555], ["Ga", 0.1681, 0.1668, 0.0562], ["Ga", 0.3343, 0.5011, 0.0566], ["Ga", 0.4994, 0.8339, 0.0556], ["Ga", 0.4984, 0.3325, 0.0556], ["Ga", 0.6666, 0.667, 0.0559], ["Ga", 0.8336, 0.0008, 0.0571], ["Ga", 0.667, 0.1666, 0.0568], ["Ga", 0.8347, 0.5013, 0.0567], ["Ga", 0.001, 0.8339, 0.056], ["Ga", 0.0003, 0.3345, 0.0562], ["N", 0.0, 0.5, 0.0701], ["N", 0.1667, 0.8333, 0.0701], ["N", 0.0, 0.0, 0.0701], ["N", 0.1667, 0.3333, 0.0701], ["N", 0.3333, 0.6667, 0.0701], ["N", 0.3333, 0.1667, 0.0701], ["N", 0.5, 0.5, 0.0701], ["N", 0.6667, 0.8333, 0.0701], ["N", 0.5, 0.0, 0.0701], ["N", 0.6667, 0.3333, 0.0701], ["N", 0.8333, 0.6667, 0.0701], ["N", 0.8333, 0.1667, 0.0701], ["Ga", 0.0, 0.5, 0.1124], ["Ga", 0.1667, 0.8333, 0.1124], ["Ga", 0.0, 0.0, 0.1124], ["Ga", 0.1667, 0.3333, 0.1124], ["Ga", 0.3333, 0.6667, 0.1124], ["Ga", 0.3333, 0.1667, 0.1124], ["Ga", 0.5, 0.5, 0.1124], ["Ga", 0.6667, 0.8333, 0.1124], ["Ga", 0.5, 0.0, 0.1124], ["Ga", 0.6667, 0.3333, 0.1124], ["Ga", 0.8333, 0.6667, 0.1124], ["Ga", 0.8333, 0.1667, 0.1124], ["N", 0.1667, 0.6667, 0.1263], ["N", 0.3333, 1.0, 0.1263], ["N", 0.1667, 0.1667, 0.1263], ["N", 0.3333, 0.5, 0.1263], ["N", 0.5, 0.8333, 0.1263], ["N", 0.5, 0.3333, 0.1263], ["N", 0.6667, 0.6667, 0.1263], ["N", 0.8333, 1.0, 0.1263], ["N", 0.6667, 0.1667, 0.1263], ["N", 0.8333, 0.5, 0.1263], ["N", 0.0, 0.8333, 0.1263], ["N", 1.0, 0.3333, 0.1263], ["Ga", 0.1667, 0.6667, 0.1687], ["Ga", 0.3333, 1.0, 0.1687], ["Ga", 0.1667, 0.1667, 0.1687], ["Ga", 0.3333, 0.5, 0.1687], ["Ga", 0.5, 0.8333, 0.1687], ["Ga", 0.5, 0.3333, 0.1687], ["Ga", 0.6667, 0.6667, 0.1687], ["Ga", 0.8333, 1.0, 0.1687], ["Ga", 0.6667, 0.1667, 0.1687], ["Ga", 0.8333, 0.5, 0.1687], ["Ga", 0.0, 0.8333, 0.1687], ["Ga", 1.0, 0.3333, 0.1687], ["N", 0.0, 0.5, 0.1825], ["N", 0.1667, 0.8333, 0.1825], ["N", 0.0, 0.0, 0.1825], ["N", 0.1667, 0.3333, 0.1825], ["N", 0.3333, 0.6667, 0.1825], ["N", 0.3333, 0.1667, 0.1825], ["N", 0.5, 0.5, 0.1825], ["N", 0.6667, 0.8333, 0.1825], ["N", 0.5, 0.0, 0.1825], ["N", 0.6667, 0.3333, 0.1825], ["N", 0.8333, 0.6667, 0.1825], ["N", 0.8333, 0.1667, 0.1825], ["Ga", 0.0, 0.5, 0.2249], ["Ga", 0.1667, 0.8333, 0.2249], ["Ga", 0.0, 0.0, 0.2249], ["Ga", 0.1667, 0.3333, 0.2249], ["Ga", 0.3333, 0.6667, 0.2249], ["Ga", 0.3333, 0.1667, 0.2249], ["Ga", 0.5, 0.5, 0.2249], ["Ga", 0.6667, 0.8333, 0.2249], ["Ga", 0.5, 0.0, 0.2249], ["Ga", 0.6667, 0.3333, 0.2249], ["Ga", 0.8333, 0.6667, 0.2249], ["Ga", 0.8333, 0.1667, 0.2249], ["N", 0.1667, 0.6667, 0.2387], ["N", 0.3333, 1.0, 0.2387], ["N", 0.1667, 0.1667, 0.2387], ["N", 0.3333, 0.5, 0.2387], ["N", 0.5, 0.8333, 0.2387], ["N", 0.5, 0.3333, 0.2387], ["N", 0.6667, 0.6667, 0.2387], ["N", 0.8333, 1.0, 0.2387], ["N", 0.6667, 0.1667, 0.2387], ["N", 0.8333, 0.5, 0.2387], ["N", 0.0, 0.8333, 0.2387], ["N", 1.0, 0.3333, 0.2387], ["H", 0.3333, 1.0, 0.2608], ["H", 0.1667, 0.1667, 0.2608], ["H", 0.3333, 0.5, 0.2608], ["H", 0.5, 0.8333, 0.2608], ["H", 0.6667, 0.6667, 0.2608], ["H", 0.6667, 0.1667, 0.2608], ["H", 0.8333, 0.5, 0.2608], ["H", 0.0, 0.8333, 0.2608], ["H", 1.0, 0.3333, 0.2608], ["Al", 0.1511, 0.3332, 0.7122], ["Al", 0.7498, 0.5759, 0.8726], ["O", 0.2081, 0.7227, 0.6942], ["O", 0.0539, 0.2854, 0.6765], ["O", 0.3262, 0.6333, 0.9599], ["O", 0.5183, 0.3134, 0.7779], ["O", 0.8624, 0.9787, 0.6992], ["O", 0.9921, 0.0356, 0.9624], ["O", 0.4394, 0.0813, 0.688], ["O", 0.0948, 0.547, 0.857], ["O", 0.1598, 0.7849, 0.7418], ["O", 0.5453, 0.0668, 0.9608], ["O", 0.1882, 0.3341, 0.963], ["O", 0.1498, 0.4608, 0.8], ["O", 0.7654, 0.2892, 0.7964], ["O", 0.0207, 0.3739, 0.7275], ["O", 0.7046, 0.358, 0.9637], ["O", 0.9905, 0.5245, 0.9597], ["Al", 0.6871, 0.0411, 0.8699], ["Ta", 0.4427, 0.8893, 0.7983], ["Al", 0.1486, 0.1759, 0.9453], ["O", 0.2495, 0.3446, 0.6409], ["Al", 0.025, 0.9887, 0.7118], ["O", 0.1555, 0.1696, 0.7015], ["Al", 0.8725, 0.8028, 0.7535], ["O", 0.6353, 0.713, 0.7016], ["O", 0.5308, 0.0247, 0.6416], ["O", 0.649, 0.5029, 0.6915], ["O", 0.8372, 0.6628, 0.9607], ["O", 0.2108, 0.8314, 0.645], ["Al", 0.0858, 0.1592, 0.7712], ["O", 0.8016, 0.6267, 0.649], ["Al", 0.1074, 0.4494, 0.7625], ["O", 0.4792, 0.8056, 0.7283], ["Ta", 0.7189, 0.4059, 0.7768], ["Al", 0.6752, 0.8811, 0.7155], ["Al", 0.0563, 0.7546, 0.7095], ["O", 0.1607, 0.3209, 0.8584], ["O", 0.9813, 0.5265, 0.7623], ["Al", 0.2904, 0.7483, 0.7278], ["O", 0.7318, 0.8492, 0.7516], ["O", 0.031, 0.8667, 0.9209], ["O", 0.4974, 0.7483, 0.7847], ["Al", 0.083, 0.7085, 0.7777], ["O", 0.3996, 0.2014, 0.8766], ["O", 0.6135, 0.6031, 0.8585], ["O", 0.1011, 0.6501, 0.9099], ["Al", 0.9359, 0.3289, 0.6652], ["O", 0.7088, 0.4113, 0.8634], ["O", 0.1849, 0.8433, 0.8688], ["Al", 0.5215, 0.6882, 0.8724], ["O", 0.2615, 0.7644, 0.7891], ["O", 0.8498, 0.3794, 0.9191], ["O", 0.4169, 0.9041, 0.8373], ["O", 0.305, 0.6297, 0.645], ["Al", 0.6707, 0.66, 0.6673], ["O", 0.0132, 0.0091, 0.7497], ["Al", 0.1492, 0.1907, 0.6632], ["O", 0.4498, 0.6032, 0.9061], ["O", 0.7462, 0.5986, 0.7533], ["Al", 0.4372, 0.6555, 0.7513], ["O", 0.7319, 0.3552, 0.7389], ["Al", 0.0352, 0.4831, 0.9249], ["Al", 0.1779, 0.665, 0.6593], ["Al", 0.853, 0.7528, 0.9276], ["O", 0.5123, 0.5594, 0.6463], ["O", 0.6101, 0.8647, 0.8707], ["O", 0.4837, 0.4938, 0.9598], ["Al", 0.3442, 0.5044, 0.6613], ["O", 0.0183, 0.1461, 0.9156], ["O", 0.9705, 0.7902, 0.7819], ["Al", 0.8806, 0.7026, 0.8145], ["O", 0.2585, 0.1924, 0.7813], ["O", 0.9245, 0.7951, 0.7185], ["O", 0.934, 0.5728, 0.699], ["O", 0.7176, 0.8386, 0.6475], ["Al", 0.3816, 0.1452, 0.7914], ["O", 0.2663, 0.1172, 0.647], ["Al", 0.903, 0.438, 0.7255], ["Ta", 0.3468, 0.5043, 0.9378], ["Ta", 0.8306, 0.0144, 0.9356], ["O", 0.7287, 0.5306, 0.8095], ["O", 0.9937, 0.0545, 0.6457], ["O", 0.82, 0.1638, 0.6462], ["Ta", 0.6884, 0.2017, 0.9382], ["O", 0.2824, 0.2866, 0.9153], ["O", 0.9028, 0.7009, 0.8548], ["Al", 0.816, 0.1634, 0.8091], ["O", 0.5644, 0.2543, 0.9175], ["Al", 0.274, 0.9895, 0.6692], ["O", 0.6696, 0.3232, 0.6483], ["O", 0.1552, 0.4333, 0.9143], ["Al", 0.5975, 0.5777, 0.8195], ["O", 0.191, 0.3334, 0.7531], ["O", 0.7017, 0.8945, 0.963], ["O", 0.8037, 0.3214, 0.6881], ["Al", 0.6314, 0.573, 0.7245], ["O", 0.2933, 0.1458, 0.9555], ["O", 0.8159, 0.1473, 0.8464], ["Al", 0.684, 0.8535, 0.788], ["O", 0.0167, 0.5015, 0.6473], ["O", 0.2065, 0.8339, 0.9608], ["O", 0.6643, 0.0108, 0.6905], ["Al", 0.3766, 0.1854, 0.9174], ["Al", 0.5842, 0.2681, 0.8785], ["O", 0.4338, 0.4771, 0.8045], ["O", 0.6656, 0.9953, 0.7984], ["Al", 0.7782, 0.4788, 0.6746], ["Al", 0.1416, 0.2881, 0.8947], ["O", 0.9569, 0.1715, 0.7899], ["Ta", 0.2019, 0.4857, 0.8385], ["O", 0.1319, 0.9249, 0.6919], ["O", 0.3329, 0.0044, 0.9086], ["O", 0.3287, 0.0817, 0.8267], ["Ta", 0.1759, 0.8342, 0.9218], ["O", 0.5626, 0.103, 0.8699], ["O", 0.7365, 0.7574, 0.8093], ["O", 0.2593, 0.5983, 0.7475], ["O", 0.7934, 0.8587, 0.9141], ["O", 0.0269, 0.667, 0.815], ["Al", 0.8276, 0.0102, 0.6641], ["Al", 0.8238, 0.5063, 0.9425], ["Ta", 0.3562, 0.0114, 0.8605], ["O", 0.3812, 0.6235, 0.8474], ["O", 0.7881, 0.5905, 0.9106], ["O", 0.302, 0.4741, 0.6966], ["O", 0.7305, 0.0854, 0.9107], ["O", 0.4749, 0.5187, 0.7459], ["Al", 0.3767, 0.3786, 0.7727], ["Al", 0.058, 0.683, 0.852], ["O", 0.8319, 0.1802, 0.9609], ["Ta", 0.6145, 0.1353, 0.6732], ["O", 0.4428, 0.0366, 0.7788]]}, "structure_after_r2scan": {"lattice_angstrom": [[9.567, 5.524, 0.0], [-9.567, 5.524, 0.0], [0.0, 0.0, 46.195]], "sites_fractional": [["Ga", 0.9994, 0.4971, 0.6063], ["Ga", 0.1704, 0.8354, 0.6065], ["Ga", 0.997, 0.0019, 0.6078], ["Ga", 0.174, 0.3327, 0.6046], ["Ga", 0.3331, 0.6634, 0.6057], ["Ga", 0.3243, 0.1615, 0.6093], ["Ga", 0.5003, 0.5021, 0.6077], ["Ga", 0.6689, 0.8286, 0.6086], ["Ga", 0.5015, 0.0002, 0.6037], ["Ga", 0.663, 0.3294, 0.6086], ["Ga", 0.8306, 0.6606, 0.61], ["Ga", 0.8286, 0.1623, 0.6057], ["N", 0.1653, 0.6649, 0.5931], ["N", 0.3337, 0.0017, 0.5927], ["N", 0.1634, 0.1616, 0.592], ["N", 0.3368, 0.5017, 0.5915], ["N", 0.5017, 0.8299, 0.5939], ["N", 0.4949, 0.3303, 0.5957], ["N", 0.6693, 0.6645, 0.5935], ["N", 0.8293, 0.9969, 0.5929], ["N", 0.6682, 0.1697, 0.5918], ["N", 0.8321, 0.4966, 0.5942], ["N", 0.998, 0.8316, 0.596], ["N", 0.0015, 0.3304, 0.5942], ["Ga", 0.1666, 0.6666, 0.5509], ["Ga", 0.333, 0.001, 0.5509], ["Ga", 0.1665, 0.1654, 0.5507], ["Ga", 0.3346, 0.5005, 0.5503], ["Ga", 0.501, 0.8324, 0.5512], ["Ga", 0.4988, 0.3326, 0.5523], ["Ga", 0.6673, 0.6666, 0.5516], ["Ga", 0.8327, 0.9992, 0.5511], ["Ga", 0.6675, 0.1682, 0.5504], ["Ga", 0.8326, 0.4998, 0.5517], ["Ga", 0.9989, 0.8329, 0.5523], ["Ga", 0.0003, 0.3329, 0.5512], ["N", 0.0, 0.5, 0.5373], ["N", 0.1667, 0.8333, 0.5373], ["N", 0.0, 0.0, 0.5373], ["N", 0.1667, 0.3333, 0.5373], ["N", 0.3333, 0.6667, 0.5373], ["N", 0.3333, 0.1667, 0.5373], ["N", 0.5, 0.5, 0.5373], ["N", 0.6667, 0.8333, 0.5373], ["N", 0.5, 0.0, 0.5373], ["N", 0.6667, 0.3333, 0.5373], ["N", 0.8333, 0.6667, 0.5373], ["N", 0.8333, 0.1667, 0.5373], ["Ga", 0.0, 0.5, 0.4949], ["Ga", 0.1667, 0.8333, 0.4949], ["Ga", 0.0, 0.0, 0.4949], ["Ga", 0.1667, 0.3333, 0.4949], ["Ga", 0.3333, 0.6667, 0.4949], ["Ga", 0.3333, 0.1667, 0.4949], ["Ga", 0.5, 0.5, 0.4949], ["Ga", 0.6667, 0.8333, 0.4949], ["Ga", 0.5, 0.0, 0.4949], ["Ga", 0.6667, 0.3333, 0.4949], ["Ga", 0.8333, 0.6667, 0.4949], ["Ga", 0.8333, 0.1667, 0.4949], ["N", 0.1667, 0.6667, 0.4811], ["N", 0.3333, 1.0, 0.4811], ["N", 0.1667, 0.1667, 0.4811], ["N", 0.3333, 0.5, 0.4811], ["N", 0.5, 0.8333, 0.4811], ["N", 0.5, 0.3333, 0.4811], ["N", 0.6667, 0.6667, 0.4811], ["N", 0.8333, 1.0, 0.4811], ["N", 0.6667, 0.1667, 0.4811], ["N", 0.8333, 0.5, 0.4811], ["N", 0.0, 0.8333, 0.4811], ["N", 1.0, 0.3333, 0.4811], ["Ga", 0.1667, 0.6667, 0.4387], ["Ga", 0.3333, 1.0, 0.4387], ["Ga", 0.1667, 0.1667, 0.4387], ["Ga", 0.3333, 0.5, 0.4387], ["Ga", 0.5, 0.8333, 0.4387], ["Ga", 0.5, 0.3333, 0.4387], ["Ga", 0.6667, 0.6667, 0.4387], ["Ga", 0.8333, 1.0, 0.4387], ["Ga", 0.6667, 0.1667, 0.4387], ["Ga", 0.8333, 0.5, 0.4387], ["Ga", 0.0, 0.8333, 0.4387], ["Ga", 1.0, 0.3333, 0.4387], ["N", 0.0, 0.5, 0.4248], ["N", 0.1667, 0.8333, 0.4248], ["N", 0.0, 0.0, 0.4248], ["N", 0.1667, 0.3333, 0.4248], ["N", 0.3333, 0.6667, 0.4248], ["N", 0.3333, 0.1667, 0.4248], ["N", 0.5, 0.5, 0.4248], ["N", 0.6667, 0.8333, 0.4248], ["N", 0.5, 0.0, 0.4248], ["N", 0.6667, 0.3333, 0.4248], ["N", 0.8333, 0.6667, 0.4248], ["N", 0.8333, 0.1667, 0.4248], ["Ga", 0.0, 0.5, 0.3825], ["Ga", 0.1667, 0.8333, 0.3825], ["Ga", 0.0, 0.0, 0.3825], ["Ga", 0.1667, 0.3333, 0.3825], ["Ga", 0.3333, 0.6667, 0.3825], ["Ga", 0.3333, 0.1667, 0.3825], ["Ga", 0.5, 0.5, 0.3825], ["Ga", 0.6667, 0.8333, 0.3825], ["Ga", 0.5, 0.0, 0.3825], ["Ga", 0.6667, 0.3333, 0.3825], ["Ga", 0.8333, 0.6667, 0.3825], ["Ga", 0.8333, 0.1667, 0.3825], ["N", 0.1667, 0.6667, 0.3686], ["N", 0.3333, 1.0, 0.3686], ["N", 0.1667, 0.1667, 0.3686], ["N", 0.3333, 0.5, 0.3686], ["N", 0.5, 0.8333, 0.3686], ["N", 0.5, 0.3333, 0.3686], ["N", 0.6667, 0.6667, 0.3686], ["N", 0.8333, 1.0, 0.3686], ["N", 0.6667, 0.1667, 0.3686], ["N", 0.8333, 0.5, 0.3686], ["N", 0.0, 0.8333, 0.3686], ["N", 1.0, 0.3333, 0.3686], ["H", 0.3333, 1.0, 0.3465], ["H", 0.1667, 0.1667, 0.3465], ["H", 0.3333, 0.5, 0.3465], ["H", 0.5, 0.8333, 0.3465], ["H", 0.6667, 0.6667, 0.3465], ["H", 0.6667, 0.1667, 0.3465], ["H", 0.8333, 0.5, 0.3465], ["H", 0.0, 0.8333, 0.3465], ["H", 1.0, 0.3333, 0.3465], ["Ga", 0.9998, 0.5032, 0.9993], ["Ga", 0.1705, 0.8336, 0.9992], ["Ga", 0.9976, 0.0029, 0.002], ["Ga", 0.1694, 0.336, 0.0023], ["Ga", 0.3318, 0.6651, 0.9993], ["Ga", 0.3301, 0.164, 0.9966], ["Ga", 0.4992, 0.5, 0.9996], ["Ga", 0.6683, 0.8393, 0.0009], ["Ga", 0.5034, 0.0058, 0.9993], ["Ga", 0.6691, 0.3363, 0.0029], ["Ga", 0.8341, 0.6689, 0.0006], ["Ga", 0.8345, 0.1692, 0.0012], ["N", 0.1674, 0.667, 0.0137], ["N", 0.335, 0.0028, 0.0127], ["N", 0.169, 0.1667, 0.0143], ["N", 0.3361, 0.5031, 0.015], ["N", 0.4976, 0.8352, 0.0127], ["N", 0.4966, 0.3308, 0.0127], ["N", 0.6664, 0.6691, 0.0132], ["N", 0.834, 0.0041, 0.0158], ["N", 0.6687, 0.1689, 0.0152], ["N", 0.8358, 0.5048, 0.0151], ["N", 0.0032, 0.8362, 0.0129], ["N", 0.0013, 0.3373, 0.0138], ["Ga", 0.1669, 0.6665, 0.0558], ["Ga", 0.3338, 0.0011, 0.0553], ["Ga", 0.1679, 0.1667, 0.0562], ["Ga", 0.3341, 0.501, 0.0565], ["Ga", 0.4991, 0.8336, 0.0556], ["Ga", 0.4982, 0.3323, 0.0556], ["Ga", 0.6664, 0.6668, 0.0558], ["Ga", 0.8335, 0.0008, 0.0571], ["Ga", 0.6668, 0.1664, 0.0567], ["Ga", 0.8345, 0.501, 0.0566], ["Ga", 0.0009, 0.8336, 0.0558], ["Ga", 1.0, 0.3342, 0.0561], ["N", 0.0, 0.5, 0.0701], ["N", 0.1667, 0.8333, 0.0701], ["N", 0.0, 0.0, 0.0701], ["N", 0.1667, 0.3333, 0.0701], ["N", 0.3333, 0.6667, 0.0701], ["N", 0.3333, 0.1667, 0.0701], ["N", 0.5, 0.5, 0.0701], ["N", 0.6667, 0.8333, 0.0701], ["N", 0.5, 0.0, 0.0701], ["N", 0.6667, 0.3333, 0.0701], ["N", 0.8333, 0.6667, 0.0701], ["N", 0.8333, 0.1667, 0.0701], ["Ga", 0.0, 0.5, 0.1124], ["Ga", 0.1667, 0.8333, 0.1124], ["Ga", 0.0, 0.0, 0.1124], ["Ga", 0.1667, 0.3333, 0.1124], ["Ga", 0.3333, 0.6667, 0.1124], ["Ga", 0.3333, 0.1667, 0.1124], ["Ga", 0.5, 0.5, 0.1124], ["Ga", 0.6667, 0.8333, 0.1124], ["Ga", 0.5, 0.0, 0.1124], ["Ga", 0.6667, 0.3333, 0.1124], ["Ga", 0.8333, 0.6667, 0.1124], ["Ga", 0.8333, 0.1667, 0.1124], ["N", 0.1667, 0.6667, 0.1263], ["N", 0.3333, 1.0, 0.1263], ["N", 0.1667, 0.1667, 0.1263], ["N", 0.3333, 0.5, 0.1263], ["N", 0.5, 0.8333, 0.1263], ["N", 0.5, 0.3333, 0.1263], ["N", 0.6667, 0.6667, 0.1263], ["N", 0.8333, 1.0, 0.1263], ["N", 0.6667, 0.1667, 0.1263], ["N", 0.8333, 0.5, 0.1263], ["N", 0.0, 0.8333, 0.1263], ["N", 1.0, 0.3333, 0.1263], ["Ga", 0.1667, 0.6667, 0.1687], ["Ga", 0.3333, 1.0, 0.1687], ["Ga", 0.1667, 0.1667, 0.1687], ["Ga", 0.3333, 0.5, 0.1687], ["Ga", 0.5, 0.8333, 0.1687], ["Ga", 0.5, 0.3333, 0.1687], ["Ga", 0.6667, 0.6667, 0.1687], ["Ga", 0.8333, 1.0, 0.1687], ["Ga", 0.6667, 0.1667, 0.1687], ["Ga", 0.8333, 0.5, 0.1687], ["Ga", 0.0, 0.8333, 0.1687], ["Ga", 1.0, 0.3333, 0.1687], ["N", 0.0, 0.5, 0.1825], ["N", 0.1667, 0.8333, 0.1825], ["N", 0.0, 0.0, 0.1825], ["N", 0.1667, 0.3333, 0.1825], ["N", 0.3333, 0.6667, 0.1825], ["N", 0.3333, 0.1667, 0.1825], ["N", 0.5, 0.5, 0.1825], ["N", 0.6667, 0.8333, 0.1825], ["N", 0.5, 0.0, 0.1825], ["N", 0.6667, 0.3333, 0.1825], ["N", 0.8333, 0.6667, 0.1825], ["N", 0.8333, 0.1667, 0.1825], ["Ga", 0.0, 0.5, 0.2249], ["Ga", 0.1667, 0.8333, 0.2249], ["Ga", 0.0, 0.0, 0.2249], ["Ga", 0.1667, 0.3333, 0.2249], ["Ga", 0.3333, 0.6667, 0.2249], ["Ga", 0.3333, 0.1667, 0.2249], ["Ga", 0.5, 0.5, 0.2249], ["Ga", 0.6667, 0.8333, 0.2249], ["Ga", 0.5, 0.0, 0.2249], ["Ga", 0.6667, 0.3333, 0.2249], ["Ga", 0.8333, 0.6667, 0.2249], ["Ga", 0.8333, 0.1667, 0.2249], ["N", 0.1667, 0.6667, 0.2387], ["N", 0.3333, 1.0, 0.2387], ["N", 0.1667, 0.1667, 0.2387], ["N", 0.3333, 0.5, 0.2387], ["N", 0.5, 0.8333, 0.2387], ["N", 0.5, 0.3333, 0.2387], ["N", 0.6667, 0.6667, 0.2387], ["N", 0.8333, 1.0, 0.2387], ["N", 0.6667, 0.1667, 0.2387], ["N", 0.8333, 0.5, 0.2387], ["N", 0.0, 0.8333, 0.2387], ["N", 1.0, 0.3333, 0.2387], ["H", 0.3333, 1.0, 0.2608], ["H", 0.1667, 0.1667, 0.2608], ["H", 0.3333, 0.5, 0.2608], ["H", 0.5, 0.8333, 0.2608], ["H", 0.6667, 0.6667, 0.2608], ["H", 0.6667, 0.1667, 0.2608], ["H", 0.8333, 0.5, 0.2608], ["H", 0.0, 0.8333, 0.2608], ["H", 1.0, 0.3333, 0.2608], ["Al", 0.1437, 0.3237, 0.7126], ["Al", 0.7418, 0.565, 0.8727], ["O", 0.2021, 0.715, 0.6948], ["O", 0.0463, 0.278, 0.6768], ["O", 0.3224, 0.6296, 0.9598], ["O", 0.5063, 0.3022, 0.7783], ["O", 0.8546, 0.9706, 0.6997], ["O", 0.9895, 0.0333, 0.9626], ["O", 0.4341, 0.077, 0.6889], ["O", 0.0932, 0.5398, 0.8569], ["O", 0.1506, 0.7747, 0.7424], ["O", 0.5402, 0.0594, 0.9608], ["O", 0.1854, 0.3308, 0.9631], ["O", 0.1427, 0.4506, 0.7998], ["O", 0.7526, 0.2776, 0.797], ["O", 0.0126, 0.3642, 0.7277], ["O", 0.7001, 0.3508, 0.9637], ["O", 0.9851, 0.5149, 0.9598], ["Al", 0.6794, 0.0323, 0.8701], ["Ta", 0.4335, 0.8799, 0.7989], ["Al", 0.1455, 0.1727, 0.9454], ["O", 0.2435, 0.3386, 0.6414], ["Al", 0.0173, 0.9796, 0.7122], ["O", 0.1475, 0.1605, 0.7018], ["Al", 0.8631, 0.7915, 0.7537], ["O", 0.6262, 0.7047, 0.7019], ["O", 0.5223, 0.0218, 0.6422], ["O", 0.6421, 0.4959, 0.6917], ["O", 0.8319, 0.6547, 0.9608], ["O", 0.2065, 0.8261, 0.6455], ["Al", 0.0754, 0.149, 0.7714], ["O", 0.7968, 0.6226, 0.6495], ["Al", 0.1004, 0.4406, 0.7626], ["O", 0.4711, 0.7986, 0.7292], ["Ta", 0.7074, 0.3944, 0.7773], ["Al", 0.668, 0.8731, 0.7161], ["Al", 0.0491, 0.7463, 0.71], ["O", 0.1595, 0.3156, 0.8582], ["O", 0.974, 0.5163, 0.7629], ["Al", 0.2823, 0.74, 0.7287], ["O", 0.7231, 0.8394, 0.7521], ["O", 0.0221, 0.858, 0.9212], ["O", 0.4884, 0.7379, 0.7853], ["Al", 0.0746, 0.6981, 0.7783], ["O", 0.3942, 0.1945, 0.8767], ["O", 0.6059, 0.5925, 0.8587], ["O", 0.0859, 0.6387, 0.9098], ["Al", 0.9295, 0.3234, 0.6659], ["O", 0.7031, 0.4015, 0.8634], ["O", 0.1768, 0.8325, 0.8701], ["Al", 0.5165, 0.6807, 0.8723], ["O", 0.2531, 0.754, 0.7896], ["O", 0.844, 0.3711, 0.9192], ["O", 0.4087, 0.8949, 0.8381], ["O", 0.3001, 0.6237, 0.6455], ["Al", 0.6648, 0.654, 0.6678], ["O", 0.0051, 0.999, 0.7501], ["Al", 0.1425, 0.1846, 0.6637], ["O", 0.4448, 0.5978, 0.906], ["O", 0.7355, 0.5878, 0.7533], ["Al", 0.4293, 0.6471, 0.7519], ["O", 0.7236, 0.344, 0.7395], ["Al", 0.0288, 0.4742, 0.9249], ["Al", 0.1735, 0.6597, 0.6599], ["Al", 0.844, 0.7429, 0.9276], ["O", 0.5073, 0.5539, 0.6466], ["O", 0.6061, 0.8569, 0.8716], ["O", 0.4806, 0.4913, 0.96], ["Al", 0.339, 0.4977, 0.6618], ["O", 0.0157, 0.1409, 0.9156], ["O", 0.9601, 0.7775, 0.782], ["Al", 0.8729, 0.6936, 0.815], ["O", 0.2468, 0.1816, 0.7823], ["O", 0.9162, 0.7858, 0.7186], ["O", 0.9267, 0.5639, 0.6997], ["O", 0.7116, 0.8335, 0.6479], ["Al", 0.3697, 0.134, 0.792], ["O", 0.2607, 0.1111, 0.6474], ["Al", 0.8952, 0.4294, 0.7266], ["Ta", 0.3434, 0.5006, 0.9378], ["Ta", 0.8281, 0.0085, 0.9353], ["O", 0.72, 0.5215, 0.8097], ["O", 0.9876, 0.0488, 0.6461], ["O", 0.8136, 0.158, 0.6466], ["Ta", 0.6822, 0.1939, 0.9378], ["O", 0.2788, 0.2818, 0.9155], ["O", 0.8949, 0.6908, 0.8554], ["Al", 0.8066, 0.1538, 0.8094], ["O", 0.5589, 0.2487, 0.9176], ["Al", 0.2688, 0.9841, 0.6699], ["O", 0.668, 0.3205, 0.6485], ["O", 0.1507, 0.427, 0.9144], ["Al", 0.5887, 0.5687, 0.8196], ["O", 0.1828, 0.3229, 0.7532], ["O", 0.7008, 0.8894, 0.9631], ["O", 0.7957, 0.3132, 0.6887], ["Al", 0.6206, 0.5631, 0.7248], ["O", 0.2899, 0.1427, 0.9559], ["O", 0.8076, 0.1392, 0.8467], ["Al", 0.6745, 0.8438, 0.7885], ["O", 0.0117, 0.4967, 0.6478], ["O", 0.1976, 0.8265, 0.9602], ["O", 0.6571, 0.0033, 0.6907], ["Al", 0.3712, 0.1794, 0.9176], ["Al", 0.5771, 0.2592, 0.8785], ["O", 0.4234, 0.4658, 0.8051], ["O", 0.656, 0.9852, 0.7991], ["Al", 0.7725, 0.4733, 0.6751], ["Al", 0.1389, 0.283, 0.8945], ["O", 0.9462, 0.1612, 0.79], ["Ta", 0.2, 0.4789, 0.8379], ["O", 0.1263, 0.9171, 0.6926], ["O", 0.3243, 0.9986, 0.9089], ["O", 0.3167, 0.0704, 0.8272], ["Ta", 0.1666, 0.8251, 0.921], ["O", 0.5541, 0.0927, 0.8707], ["O", 0.7273, 0.7482, 0.8099], ["O", 0.2517, 0.589, 0.7477], ["O", 0.7868, 0.8508, 0.9142], ["O", 0.0198, 0.6591, 0.8157], ["Al", 0.8212, 0.0046, 0.6647], ["Al", 0.8189, 0.4986, 0.9424], ["Ta", 0.3477, 0.0027, 0.861], ["O", 0.3785, 0.6194, 0.847], ["O", 0.7778, 0.58, 0.9108], ["O", 0.2956, 0.4631, 0.6969], ["O", 0.7257, 0.078, 0.9107], ["O", 0.4654, 0.5095, 0.7464], ["Al", 0.3662, 0.3676, 0.7732], ["Al", 0.0504, 0.6722, 0.8526], ["O", 0.827, 0.1742, 0.9608], ["Ta", 0.6088, 0.1301, 0.6741], ["O", 0.4332, 0.0271, 0.7795]]}, "definitions": "The barrier for holes is the channel's valence edge less the insulator's, and that for electrons is the insulator's conduction edge less the channel's. By our own rule, the glass's valence edge passes over one filled level for every 20 anions, which in oxides usually puts it 0.2 to 0.7 eV under the highest, and with nitrogen can put it further. Its conduction edge passes over up to as many empty levels that are spread over fewer than ten atoms.", "run_times": ["r²SCAN and HSE06 on the channel's crystal (4 atoms): 11 s on 16 vCPUs (Intel Xeon).", "melt, quench and vibrations of the glass with PET-MAD, 6 runs (119 atoms): 1,177 to 2,408 s each on 4 vCPUs (AMD EPYC, Intel Xeon).", "r²SCAN relaxation of the glass in the DFT code, 6 runs (119 atoms): 113 to 443 s each on 16 vCPUs (AMD EPYC, Intel Xeon).", "levels of the glass in the DFT code, once with HSE06 and twice with dielectric-dependent PBE0, 6 runs (119 atoms): 193 to 352 s each on 16 vCPUs (AMD EPYC, Intel Xeon).", "melt and quench of the insulator on the channel with PET-MAD, 10 runs (301 atoms): 743 to 2,340 s each on 16 vCPUs (AMD EPYC, Intel Xeon).", "r²SCAN relaxation of the stack in the DFT code, 10 runs (391 atoms): 323 to 954 s each on 16 vCPUs (AMD EPYC, Intel Xeon)."]}